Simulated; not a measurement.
{"material": "amorphous SiO₂/largely crystalline HfO₂ with an oxide layer of 75% Dy and 25% Sn", "family": "dipole layers between amorphous silica and largely crystalline hafnia", "design": {"dopant": "Dy", "codopant": "Sn", "share": 25}, "added_cations_1e14_per_cm2": {"Dy": 5.44, "Sn": 1.81}, "method": "Learned potentials made this structure. NEP89 quenched the two films, and PET-MAD relaxed them, and then, with every mass set to 25 u, melted the middle of the stack at 5000 K, held it at 3200 K for 4.5 ps, cooled it to 1400 K in 9 ps and then to 100 K, and relaxed it. r²SCAN in our DFT code at 500 eV (PAW, Γ point, dipole correction) then relaxed it for up to 12 steps, towards 0.12 eV/Å. Atoms tagged 0 stayed where the potentials put them, and those tagged 2 moved as one body. The undoped stacks' and crystalline oxides' values were calculated beforehand in our DFT code, with the same PAW files. A threshold shift is the vacuum step of a blank, which is the same stack with a layer of HfO₂, less this stack's. The learned potential is poor for open 4f shells, so it melted Y in place of Dy, and only the DFT relaxation tells the two apart. There Dy is trivalent, with its 4f electrons held in the core, so their levels are left out of the gap.", "check_against_measurements": "This method missed its check: for six elements, differences between mean shifts were 0.32 V off, where 0.25 was allowed and predicting no change gives 0.44. That supports a large change's direction, and not its size. The other quantities are unchecked. Measured with Dy alone, in other stacks: about −0.25 V from a 1 nm cap, of which an unknown share reached the interface (Van Elshocht et al., Journal of Vacuum Science and Technology B 27, 209, 2009). No measured shift was compared for Sn.", "limits": "There is no silicon channel, gate metal or fixed charge, and the layer was put at the interface by hand. The potentials have no explicit long-range electrostatics. PET-MAD's energies favour large dipoles more than r²SCAN's do, so it probably exaggerates differences between layers. The slab's free faces can set its gap. The melt's height is fixed by an assumed volume for each oxide, which the added thickness mostly repeats.", "note": "This is one small glass. Its step scatters from glass to glass by 0.6 to 1.2 V, depending on the layer, so only the mean of many is a prediction. A state's shares are as our DFT code divides it among the atoms, and another division would give other shares.", "caution": "Some of these results are doubtful; see the notes after them.", "zero_of_the_shifts": "The blank only adds HfO₂ to HfO₂, which should shift nothing, yet its vacuum step lies 0.26 ± 0.05 V from that of the stack with no layer, for an unknown cause. So the zero of these shifts is unsure by about that much, and those from the blank were mostly more negative than the measured ones. This layer's mean shift is negative from the blank and positive from the stack with no layer, so the calculation doesn't show which way it moves a threshold.", "threshold_shift_of_all_cells_V": {"mean": -0.245, "standard_error": 0.073, "cells": 123, "mean_from_the_stack_with_no_layer": 0.01}, "r2SCAN": {"vacuum_step_hafnia_less_silica_eV": -0.659, "slab_gap_eV": 3.094, "highest_filled_state_shares": {"O": 0.95, "Si": 0.01, "Hf": 0.0, "Sn": 0.04, "Dy": 0.0}, "lowest_empty_state_shares": {"O": 0.6, "Si": 0.06, "Hf": 0.0, "Sn": 0.33, "Dy": 0.01}, "threshold_shift_V": -0.309, "largest_force_left_eV_per_angstrom": 0.064, "dopants": {"Dy": {"effective_coordination_number": 5.23, "oxygen_bond_angstrom": 2.276, "share_of_its_oxygens_on_Si": 0.52, "share_of_its_oxygens_on_Hf": 0.56}, "Sn": {"effective_coordination_number": 4.02, "oxygen_bond_angstrom": 1.985, "share_of_its_oxygens_on_Si": 0.56, "share_of_its_oxygens_on_Hf": 0.22}}, "Si_O_Si_bridges": 40, "oxygens_on_one_Si": 17, "O_O_bonds": 0}, "structure_from_the_learned_potentials": {"cell_angstrom": [10.5, 10.5, 30.0], "elements": "O O O Si O O Si O O Si Si Si O O Si Si O Si O Si O Si Si Si O O Si O Si O O O Si Si O O Si O O Si O O Si O O O O O O O O O O Si O Si Si O O Si O O O O O O O O Si O O O O Hf Hf O O O O O O O O Hf Hf O O Hf O O O Hf O O O O Hf Hf O O O O Hf O Hf O O O Hf O Hf Hf O O O O O Hf Hf Hf O O O Hf Hf O O Hf O Hf O O O Hf O Hf O O O O Hf O Hf O Sn O Dy Dy O O Sn Dy O O Dy O Dy O O O O O O Dy O", "tags": "011011110011110001000010000011011101011110111101000011001110011110001010212112212221211212111111112222111222212212111221122122111222221121122211111111111111111111111", "positions_angstrom": [[9.99, 1.163, 5.656], [10.314, 7.124, 15.27], [2.621, 0.632, 18.819], [6.334, 0.602, 7.446], [10.183, 8.499, 9.651], [7.544, 2.763, 16.902], [7.758, 4.332, 17.163], [0.922, 4.007, 12.342], [8.33, 4.993, 8.149], [7.31, 4.896, 9.413], [0.882, 3.108, 9.175], [4.503, 8.634, 10.193], [7.404, 9.639, 11.125], [10.448, 4.242, 9.881], [10.016, 8.405, 8.037], [2.273, 7.023, 7.266], [2.165, 5.665, 6.368], [7.672, 5.818, 11.64], [5.89, 4.426, 8.732], [10.462, 2.546, 6.445], [2.137, 4.033, 8.438], [7.879, 7.685, 6.223], [4.895, 6.498, 12.075], [8.198, 4.75, 6.532], [9.816, 9.944, 7.536], [5.176, 10.099, 6.894], [4.969, 8.501, 7.116], [7.59, 0.715, 6.428], [6.58, 9.693, 15.265], [7.385, 6.373, 10.1], [8.616, 7.689, 7.66], [6.304, 1.674, 10.916], [0.145, 4.998, 11.307], [7.752, 8.803, 12.564], [2.608, 6.528, 8.791], [7.497, 4.093, 10.783], [9.007, 10.452, 6.211], [2.56, 5.329, 14.593], [3.738, 5.806, 11.1], [6.401, 0.214, 10.349], [0.368, 0.055, 15.214], [3.49, 7.952, 6.672], [3.293, 6.758, 14.661], [7.61, 7.206, 12.551], [9.572, 1.36, 10.602], [6.054, 5.338, 12.192], [8.546, 9.016, 5.459], [9.258, 5.456, 11.991], [6.987, 0.029, 8.811], [0.841, 7.789, 7.316], [8.214, 6.169, 5.689], [1.482, 3.083, 6.085], [6.46, 5.315, 17.064], [1.08, 1.478, 14.735], [6.249, 7.796, 6.378], [5.566, 3.624, 7.334], [2.521, 6.699, 10.381], [5.371, 7.8, 11.268], [1.627, 2.315, 10.397], [2.477, 4.132, 6.853], [10.492, 2.224, 8.028], [10.239, 2.078, 20.769], [1.336, 1.586, 13.12], [4.852, 10.18, 10.39], [4.425, 6.901, 13.512], [5.664, 2.043, 7.646], [4.088, 3.887, 6.705], [4.992, 8.235, 8.705], [1.868, 2.677, 12.009], [6.736, 4.058, 6.285], [1.123, 6.29, 11.043], [9.41, 3.754, 6.102], [3.586, 0.414, 22.527], [8.924, 0.449, 20.322], [2.173, 5.671, 23.012], [2.711, 3.774, 18.904], [2.399, 9.286, 20.803], [8.794, 2.172, 24.491], [8.796, 9.168, 24.493], [10.108, 5.956, 20.097], [1.058, 0.422, 22.726], [6.309, 3.923, 22.727], [0.736, 9.172, 24.538], [6.367, 5.698, 19.336], [10.09, 0.421, 24.119], [4.555, 6.511, 18.589], [10.39, 8.679, 17.409], [2.174, 9.171, 23.012], [7.694, 7.265, 18.786], [8.795, 5.673, 24.494], [5.01, 1.902, 20.35], [9.09, 3.877, 20.439], [7.729, 2.283, 20.788], [4.73, 2.466, 17.057], [7.958, 4.334, 18.817], [5.041, 10.132, 15.681], [3.622, 7.254, 20.401], [3.755, 0.759, 16.779], [8.837, 7.416, 22.534], [3.544, 9.169, 24.485], [8.838, 0.416, 22.536], [0.735, 2.172, 24.54], [1.257, 9.349, 18.865], [2.005, 7.417, 19.071], [1.289, 5.451, 19.062], [6.31, 0.424, 22.726], [3.584, 3.918, 22.529], [1.056, 3.921, 22.724], [4.837, 7.421, 24.114], [7.692, 5.673, 20.944], [7.426, 9.172, 23.019], [2.172, 2.172, 23.011], [7.736, 9.27, 20.93], [5.983, 2.171, 24.54], [4.963, 5.66, 20.859], [8.992, 5.085, 16.45], [0.069, 3.746, 18.926], [4.837, 0.42, 24.112], [10.09, 3.92, 24.118], [1.237, 2.179, 19.418], [2.506, 2.203, 20.959], [1.059, 7.42, 22.726], [6.31, 7.423, 22.728], [3.994, 3.775, 20.507], [4.837, 3.921, 24.113], [5.984, 5.671, 24.541], [10.139, 9.114, 20.115], [6.174, 1.962, 18.575], [2.401, 5.491, 20.835], [7.424, 2.172, 23.018], [3.542, 2.169, 24.482], [3.544, 5.672, 24.483], [0.737, 5.67, 24.538], [10.089, 7.42, 24.118], [5.11, 0.226, 18.348], [8.843, 7.564, 20.437], [3.586, 7.417, 22.527], [5.416, 3.925, 19.01], [7.879, 0.784, 18.642], [8.834, 3.92, 22.536], [7.425, 5.672, 23.02], [5.984, 9.173, 24.54], [3.985, 0.14, 20.306], [1.687, 5.335, 17.119], [9.651, 10.03, 10.8], [6.755, 8.323, 16.164], [8.622, 7.31, 16.704], [0.543, 4.955, 15.337], [4.776, 8.81, 19.901], [0.077, 2.612, 15.367], [1.023, 8.688, 15.696], [5.213, 3.423, 11.116], [6.736, 9.373, 13.676], [2.375, 8.076, 14.428], [4.867, 8.346, 17.415], [4.096, 6.8, 16.069], [9.182, 1.182, 16.742], [7.752, 0.179, 15.664], [9.331, 9.199, 12.592], [2.568, 9.343, 17.041], [2.486, 1.583, 15.529], [2.953, 8.271, 10.563], [0.074, 0.694, 18.589], [4.033, 4.753, 17.09], [3.44, 2.941, 12.133]]}, "structure_after_r2SCAN": {"cell_angstrom": [10.5, 10.5, 30.0], "elements": "O O O Si O O Si O O Si Si Si O O Si Si O Si O Si O Si Si Si O O Si O Si O O O Si Si O O Si O O Si O O Si O O O O O O O O O O Si O Si Si O O Si O O O O O O O O Si O O O O Hf Hf O O O O O O O O Hf Hf O O Hf O O O Hf O O O O Hf Hf O O O O Hf O Hf O O O Hf O Hf Hf O O O O O Hf Hf Hf O O O Hf Hf O O Hf O Hf O O O Hf O Hf O O O O Hf O Hf O Sn O Dy Dy O O Sn Dy O O Dy O Dy O O O O O O Dy O", "tags": "011011110011110001000010000011011101011110111101000011001110011110001010212112212221211212111111112222111222212212111221122122111222221121122211111111111111111111111", "positions_angstrom": [[9.99, 1.163, 5.656], [10.375, 7.206, 15.201], [2.703, 0.751, 18.716], [6.334, 0.602, 7.446], [10.21, 8.49, 9.644], [7.606, 2.864, 16.784], [7.825, 4.426, 17.075], [0.969, 4.01, 12.308], [8.33, 4.993, 8.149], [7.31, 4.896, 9.413], [0.881, 3.105, 9.168], [4.526, 8.632, 10.198], [7.452, 9.608, 11.092], [10.454, 4.245, 9.872], [10.016, 8.405, 8.037], [2.273, 7.023, 7.266], [2.165, 5.665, 6.368], [7.701, 5.812, 11.636], [5.89, 4.426, 8.732], [10.462, 2.546, 6.445], [2.137, 4.033, 8.438], [7.879, 7.685, 6.223], [4.927, 6.491, 12.059], [8.198, 4.75, 6.532], [9.816, 9.944, 7.536], [5.176, 10.099, 6.894], [4.969, 8.501, 7.116], [7.59, 0.715, 6.428], [6.645, 9.745, 15.206], [7.402, 6.368, 10.099], [8.616, 7.689, 7.66], [6.371, 1.647, 10.947], [0.169, 4.999, 11.295], [7.799, 8.794, 12.534], [2.608, 6.528, 8.791], [7.53, 4.086, 10.77], [9.007, 10.452, 6.211], [2.612, 5.398, 14.517], [3.754, 5.802, 11.101], [6.437, 0.193, 10.357], [0.416, 0.12, 15.178], [3.49, 7.952, 6.672], [3.335, 6.828, 14.613], [7.635, 7.197, 12.55], [9.621, 1.337, 10.551], [6.083, 5.325, 12.187], [8.546, 9.016, 5.459], [9.282, 5.441, 11.991], [6.987, 0.029, 8.811], [0.841, 7.789, 7.316], [8.214, 6.169, 5.689], [1.482, 3.083, 6.085], [6.538, 5.42, 16.983], [1.113, 1.54, 14.687], [6.249, 7.796, 6.378], [5.566, 3.624, 7.334], [2.539, 6.702, 10.383], [5.413, 7.777, 11.234], [1.643, 2.308, 10.369], [2.477, 4.132, 6.853], [10.492, 2.224, 8.028], [10.354, 2.183, 20.7], [1.343, 1.583, 13.066], [4.885, 10.174, 10.414], [4.5, 6.937, 13.494], [5.664, 2.043, 7.646], [4.088, 3.887, 6.705], [4.992, 8.235, 8.705], [1.893, 2.671, 11.972], [6.736, 4.058, 6.285], [1.134, 6.298, 11.034], [9.41, 3.754, 6.102], [3.724, 0.535, 22.452], [9.028, 0.562, 20.241], [2.311, 5.792, 22.936], [2.803, 3.908, 18.824], [2.495, 9.422, 20.721], [8.932, 2.293, 24.416], [8.934, 9.289, 24.417], [10.211, 6.1, 20.0], [1.196, 0.542, 22.651], [6.447, 4.043, 22.652], [0.874, 9.293, 24.463], [6.472, 5.807, 19.259], [10.228, 0.541, 24.043], [4.647, 6.612, 18.527], [10.483, 8.732, 17.356], [2.312, 9.292, 22.937], [7.795, 7.365, 18.712], [8.933, 5.793, 24.418], [5.112, 2.017, 20.251], [9.176, 3.982, 20.364], [7.846, 2.405, 20.73], [4.777, 2.57, 16.97], [8.038, 4.413, 18.726], [5.125, 10.243, 15.594], [3.737, 7.366, 20.329], [3.824, 0.856, 16.692], [8.976, 7.536, 22.459], [3.682, 9.29, 24.41], [8.976, 0.537, 22.46], [0.874, 2.293, 24.464], [1.35, 9.453, 18.794], [2.118, 7.534, 19.003], [1.379, 5.582, 18.994], [6.448, 0.544, 22.651], [3.723, 4.039, 22.453], [1.195, 4.042, 22.648], [4.976, 7.542, 24.038], [7.807, 5.774, 20.861], [7.564, 9.293, 22.944], [2.31, 2.293, 22.936], [7.849, 9.397, 20.846], [6.122, 2.292, 24.465], [5.085, 5.776, 20.789], [9.061, 5.187, 16.375], [0.16, 3.869, 18.878], [4.975, 0.541, 24.037], [10.228, 4.041, 24.042], [1.321, 2.294, 19.343], [2.623, 2.311, 20.867], [1.197, 7.541, 22.65], [6.449, 7.543, 22.653], [4.089, 3.896, 20.427], [4.976, 4.042, 24.037], [6.122, 5.792, 24.465], [10.239, 9.222, 20.034], [6.232, 2.07, 18.475], [2.516, 5.604, 20.757], [7.562, 2.293, 22.943], [3.681, 2.29, 24.407], [3.683, 5.793, 24.408], [0.876, 5.791, 24.463], [10.228, 7.541, 24.042], [5.188, 0.328, 18.249], [8.94, 7.681, 20.362], [3.725, 7.538, 22.452], [5.492, 4.04, 18.917], [7.964, 0.937, 18.574], [8.973, 4.04, 22.46], [7.563, 5.793, 22.945], [6.122, 9.294, 24.464], [4.068, 0.269, 20.218], [1.738, 5.446, 17.047], [9.707, 10.02, 10.803], [6.773, 8.37, 16.096], [8.674, 7.4, 16.632], [0.605, 5.044, 15.276], [4.867, 8.933, 19.826], [0.12, 2.684, 15.307], [1.094, 8.758, 15.635], [5.272, 3.384, 11.157], [6.789, 9.414, 13.618], [2.429, 8.15, 14.348], [4.905, 8.448, 17.352], [4.105, 6.891, 16.032], [9.243, 1.282, 16.685], [7.855, 0.18, 15.622], [9.382, 9.167, 12.577], [2.655, 9.437, 16.953], [2.533, 1.665, 15.45], [2.976, 8.271, 10.57], [0.148, 0.801, 18.517], [4.12, 4.851, 17.054], [3.466, 2.914, 12.102]]}, "notes_on_the_results": {"known_limit": "Where our DFT code holds a lanthanide's 4f shell in the core, it uses pslibrary's PAW files with an added f projector. That projector was set by agreement with VASP, so a repeat in VASP isn't wholly independent. "}, "run_times": ["melt and quench of 2 cells with the learned potential PET-MAD, 64 runs (165 atoms): 2,145 to 5,283 s each on 4 vCPUs (AMD EPYC, Intel Xeon).", "r²SCAN relaxation in our DFT code, 126 runs (165 atoms): 118 to 1,327 s each on 16 vCPUs (AMD EPYC, Intel Xeon).", "HSE06 single point in our DFT code, 4 runs (165 atoms): 868 to 1,175 s each on 16 vCPUs (AMD EPYC, Intel Xeon)."]}